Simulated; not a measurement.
{"material": "amorphous C₉₅H₅ at 3.254 g/cm³", "family": "covalent amorphous films", "design": {"base": "C", "second": "H", "second_percent": 5, "third": null, "third_percent": 0, "fourth": null, "fourth_percent": 0, "packing": 96}, "nominal_atomic_percent": {"C": 95.0, "H": 5.0}, "method": "One cell of this glass, which learned potentials quenched from the melt and DFT then relaxed. One cell's values scatter about the glass's. Springs hindered gas molecules from forming while it was hot, and where there is Si they also hinder any O from bonding to C or H. The density is an input. So fast a quench leaves far more dangling bonds than a real film has, and the composition may really crystallise or unmix. VASP then calculated the cells in r²SCAN+rVV10 at one k-point, without spin. A cell counts as relaxed if no force is over 0.15 eV/Å. A learned potential proposes how the ions follow a strain or a field, and directions in which it slides are pinned. That can leave one cell's modulus a fifth too high. The moduli are Voigt's averages, an upper bound. Neighbours are counted within 0.4 Å of the sum of their covalent radii but not across four-membered rings, and their means are over the atoms other than hydrogen. The mean bond length averages each kind of bond's median, and leaves out bonds to hydrogen. The formation energy is from the elements' crystals and molecules, whose runs had their own cutoff and k-meshes, with no correction. The electrons' responses are plain r²SCAN's. The spectrum is of independent electrons on a finer mesh, with the empty bands raised by HSE06's shift. The index is at 633 nm, from ε∞ in a finite field, with that spectrum's dispersion. A defect's absorption can pull a cell's index below √ε∞.", "check_against_measurements": {"summary": "Against measurements on deposited films, at their measured densities, this method's mean error, and its root-mean-square error in a change, were: Young's modulus 15% high and 31% (9 cases, and 4 with no value); index 31% high and 76% (10 cases, and 7 with no value); dielectric constant κ 4% low and 23% (13 cases, and 1 with no value). Over amorphous materials of all sorts, they were 1% high and 2% for 50 bond lengths, and 1% high and 13% for 53 coordination numbers. The index did no better than predicting no change. No formation energy or thermal conductivity was compared.", "properties": {"Young's modulus": {"bar": "missed, with an error in a change of 31%, against a bar of 22% and 143% for predicting no change", "least_change_taken_as_resolved": "37%"}, "dielectric constant κ": {"bar": "missed, with an error in a change of 23%, against a bar of 15% and 40% for predicting no change", "least_change_taken_as_resolved": "27%"}, "mean bond length": {"bar": "missed, with an error in a change of 2.7% among films, against a bar of 2% and 22% for predicting no change", "least_change_taken_as_resolved": "4%"}, "mean coordination number": {"bar": "missed, with an error in a change of 13% (15% among films), against a bar of 10% and 69% for predicting no change", "least_change_taken_as_resolved": "17%"}}, "failed": {"refractive index": "an error in a change of 76%, against a bar of 3.5% and 18% for predicting no change"}}, "atoms_in_the_cell": {"C": 99, "H": 6}, "density_g_per_cm3": 3.254, "youngs_modulus_gpa": 858.266, "mean_coordination": 3.879, "mean_bond_length_angstrom": 1.519, "formation_energy_ev_per_atom": 0.555, "pressure_gpa": 19.896, "bulk_modulus_gpa": 401.005, "shear_modulus_gpa": 375.35, "failures": [], "structure_from_the_learned_potential": {"cubic_cell_side_angstrom": 8.48, "positions_angstrom": {"C": [[0.063, 0.326, 2.028], [6.906, 1.48, 8.352], [4.853, 5.853, 6.633], [1.496, 8.01, 4.821], [7.647, 6.643, 2.812], [5.941, 1.895, 5.738], [4.314, 3.234, 1.327], [5.021, 5.904, 2.58], [1.536, 1.02, 2.238], [3.686, 0.693, 4.5], [3.735, 2.024, 2.053], [1.679, 6.995, 2.537], [2.38, 8.188, 1.96], [5.792, 8.133, 4.241], [7.496, 7.129, 8.203], [2.27, 2.156, 1.576], [3.561, 6.345, 6.035], [1.768, 7.94, 6.294], [4.075, 0.179, 6.067], [7.757, 0.101, 5.845], [3.152, 4.087, 0.95], [8.03, 7.46, 6.843], [3.649, 1.439, 6.583], [1.348, 6.781, 8.316], [7.692, 2.904, 2.955], [0.697, 4.041, 0.898], [8.424, 1.91, 3.849], [2.178, 8.019, 0.379], [6.581, 2.85, 0.329], [6.633, 4.122, 6.074], [4.767, 2.27, 6.293], [4.766, 5.664, 8.133], [5.75, 0.366, 7.981], [8.422, 8.077, 4.567], [4.571, 0.798, 1.665], [2.546, 5.363, 6.51], [5.896, 6.795, 6.275], [3.918, 8.089, 2.38], [5.859, 4.926, 1.919], [7.955, 4.188, 3.229], [3.525, 7.736, 8.275], [5.401, 3.576, 2.331], [2.197, 0.809, 4.62], [4.97, 5.832, 4.038], [7.238, 0.611, 1.074], [3.647, 6.662, 4.482], [7.114, 6.353, 6.995], [5.717, 4.796, 0.353], [4.968, 3.311, 3.74], [1.27, 4.342, 8.043], [1.12, 5.699, 6.092], [3.81, 2.277, 3.623], [0.769, 5.837, 4.624], [0.445, 4.52, 6.701], [2.994, 3.838, 6.659], [2.325, 2.119, 0.122], [5.179, 3.398, 0.061], [0.905, 6.978, 6.88], [6.283, 0.469, 5.526], [4.92, 4.491, 4.591], [7.486, 4.862, 6.989], [8.299, 2.393, 5.384], [1.896, 0.839, 8.116], [7.853, 6.694, 4.267], [4.435, 6.847, 1.856], [4.106, 6.617, 0.489], [0.679, 4.44, 4.098], [4.508, 3.53, 6.864], [5.492, 8.282, 6.545], [5.221, 4.515, 6.057], [6.183, 6.74, 4.743], [6.56, 7.937, 0.413], [6.946, 2.866, 5.691], [2.303, 1.631, 5.916], [1.509, 1.679, 3.647], [4.38, 0.52, 0.159], [2.381, 3.441, 7.994], [7.974, 0.523, 3.462], [6.582, 0.177, 3.163], [6.517, 2.592, 2.015], [6.115, 1.059, 2.062], [2.465, 2.871, 3.991], [1.926, 3.708, 1.797], [1.381, 0.852, 6.759], [8.102, 5.068, 0.984], [2.188, 3.047, 5.539], [1.997, 4.077, 3.281], [0.035, 1.249, 6.319], [3.213, 7.646, 6.666], [4.241, 8.046, 3.861], [0.745, 3.553, 5.486], [0.231, 7.245, 1.997], [7.355, 5.234, 2.317], [3.363, 5.362, 0.295], [1.919, 6.79, 4.033], [2.173, 5.582, 8.003], [7.109, 4.427, 8.444], [0.086, 6.534, 0.624], [3.395, 1.369, 7.997]], "H": [[6.024, 7.358, 1.142], [7.752, 1.475, 7.453], [2.716, 4.873, 3.416], [5.784, 2.716, 4.14], [0.203, 3.074, 0.803], [2.058, 6.111, 2.037]]}}, "structure_relaxed_by_dft": {"cubic_cell_side_angstrom": 8.48, "positions_angstrom": {"C": [[0.068, 0.332, 2.03], [6.912, 1.477, 8.354], [4.856, 5.853, 6.638], [1.5, 8.011, 4.815], [7.636, 6.655, 2.817], [5.938, 1.906, 5.718], [4.316, 3.231, 1.321], [5.021, 5.907, 2.584], [1.531, 1.021, 2.237], [3.682, 0.707, 4.49], [3.738, 2.017, 2.053], [1.674, 6.985, 2.53], [2.372, 8.184, 1.961], [5.794, 8.128, 4.24], [7.506, 7.138, 8.199], [2.275, 2.154, 1.581], [3.565, 6.347, 6.037], [1.773, 7.941, 6.288], [4.08, 0.182, 6.067], [7.757, 0.104, 5.842], [3.146, 4.086, 0.934], [8.035, 7.471, 6.844], [3.667, 1.442, 6.582], [1.351, 6.782, 8.311], [7.687, 2.907, 2.955], [0.691, 4.036, 0.898], [8.424, 1.915, 3.842], [2.179, 8.015, 0.377], [6.588, 2.861, 0.329], [6.637, 4.139, 6.062], [4.763, 2.274, 6.296], [4.754, 5.658, 8.134], [5.748, 0.36, 7.981], [8.434, 8.081, 4.569], [4.568, 0.788, 1.666], [2.55, 5.364, 6.515], [5.902, 6.794, 6.28], [3.903, 8.08, 2.386], [5.851, 4.924, 1.919], [7.952, 4.192, 3.226], [3.526, 7.738, 8.282], [5.388, 3.575, 2.333], [2.196, 0.813, 4.611], [4.98, 5.839, 4.046], [7.222, 0.609, 1.08], [3.651, 6.657, 4.49], [7.126, 6.353, 6.999], [5.714, 4.792, 0.354], [4.95, 3.308, 3.743], [1.267, 4.34, 8.037], [1.128, 5.7, 6.09], [3.812, 2.271, 3.63], [0.772, 5.842, 4.621], [0.45, 4.519, 6.698], [2.992, 3.843, 6.651], [2.338, 2.124, 0.122], [5.172, 3.394, 0.049], [0.914, 6.978, 6.881], [6.281, 0.476, 5.52], [4.915, 4.483, 4.592], [7.491, 4.869, 6.987], [8.3, 2.4, 5.385], [1.904, 0.843, 8.113], [7.864, 6.693, 4.269], [4.41, 6.83, 1.869], [4.104, 6.612, 0.494], [0.682, 4.442, 4.094], [4.51, 3.533, 6.887], [5.499, 8.282, 6.544], [5.214, 4.509, 6.065], [6.184, 6.732, 4.746], [6.561, 7.927, 0.419], [6.947, 2.87, 5.707], [2.303, 1.635, 5.911], [1.504, 1.691, 3.641], [4.377, 0.506, 0.159], [2.389, 3.449, 8.006], [7.983, 0.523, 3.462], [6.592, 0.156, 3.16], [6.503, 2.595, 2.015], [6.107, 1.061, 2.062], [2.469, 2.879, 3.993], [1.932, 3.712, 1.797], [1.387, 0.848, 6.76], [8.104, 5.077, 0.982], [2.19, 3.052, 5.54], [1.997, 4.087, 3.28], [0.054, 1.253, 6.293], [3.217, 7.651, 6.662], [4.241, 8.043, 3.868], [0.744, 3.558, 5.49], [0.232, 7.25, 1.991], [7.347, 5.243, 2.317], [3.375, 5.362, 0.275], [1.92, 6.786, 4.028], [2.171, 5.579, 7.999], [7.114, 4.43, 8.441], [0.086, 6.54, 0.625], [3.388, 1.369, 7.995]], "H": [[6.047, 7.318, 1.14], [7.74, 1.468, 7.538], [2.713, 4.89, 3.416], [5.783, 2.7, 4.145], [0.188, 3.074, 0.822], [2.051, 6.096, 2.031]]}}, "run_times": ["melt and quenches on learned NEPs in LAMMPS, and an anneal on PET-MAD-S 1.6, 6 runs (101 to 106 atoms): 6,155 to 6,632 s each on 4 vCPUs (AMD EPYC).", "r²SCAN+rVV10 relaxation in VASP, 6 runs (101 to 106 atoms): 161 to 1,850 s each on 16 vCPUs (AMD EPYC, Intel Xeon).", "r²SCAN response to a field in VASP, with no result, 3 runs: 66 to 185 s each on 16 vCPUs (AMD EPYC, Intel Xeon).", "r²SCAN+rVV10 elastic constants in VASP, 6 runs (101 to 106 atoms): 411 to 1,973 s each on 16 vCPUs (AMD EPYC, Intel Xeon).", "HSE06 levels in VASP, 4 runs (101 to 106 atoms): 52 to 277 s each on 16 vCPUs (AMD EPYC).", "r²SCAN optical spectrum in VASP, 4 runs (101 to 106 atoms): 226 to 703 s each on 16 vCPUs (AMD EPYC).", "r²SCAN response to a field in VASP (102 atoms): 1,029 s on 16 vCPUs (Intel Xeon).", "r²SCAN+rVV10 force constants in VASP (102 atoms): 640 s on 16 vCPUs (AMD EPYC)."]}